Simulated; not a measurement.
{"property": "adsorption energy", "adsorbate": "CH2", "adsorbate_name": "methylene", "adsorbate_formula": "CH2", "surface": "bare α-Al₂O₃(0001)", "series": ["Adsorption of CHx on bare α-Al₂O₃(0001), changing the number of H", "Adsorption of CH2 on bare oxides, changing the oxide", "Adsorption of CH2 on α-Al₂O₃(0001), changing how the surface is ended"], "definition": "The energy of the slab with one adsorbate, less those of the relaxed clean slab and the free adsorbate, so that a negative one means binding. It has no zero-point, thermal or spin–orbit term.", "method": "Plane-wave PAW DFT, with a dipole correction and Gaussian smearing of 0.01 eV, extrapolated to none. r²SCAN+rVV10 relaxed the slabs at a cutoff of 570 eV with the Γ point. rev-vdW-DF2, RPBE-D3, HSE06-D3 and ωB97M-V are self-consistent single points on those structures, at 510 eV (570 for ωB97M-V). D3 is the dftd3 library's, with zero damping for RPBE and Becke–Johnson damping for HSE06. The free adsorbate is in a box, at Γ. The DFT code's cutoffs are the middle of a smooth edge, and its single points have its search for lower electronic states. The slab's runs have no spin, and that with the adsorbate was tested for a magnetic state.", "slab": "The slab was cut from the bulk crystal, with 4 Al–O₃–Al layers, of which the lowest is held. Its back is bare and relaxed. Its cell has 56 Al and 84 O, and one adsorbate on one side, which is 0.73 per nm².", "search": "The learned potential PET-MAD with D3 proposed poses from 80 starts and 24 further moves. DFT took a few steps in 6 trials, starting with 0 or 2 unpaired electrons, and went on to relax 2. The search was for the whole molecule, and didn't look for its reactions, whose products may lie much lower. Starts were put in contact, so a barrier may lie between the gas and a structure here.", "known_errors": "Against 25 measured energies of small molecules on bare MgO, TiO₂ and ZnO, r²SCAN+rVV10 passed our check. It missed them by 0.12 eV on average (20% of their mean), always binding too strongly, and changes between like cases by 0.08 eV (23%). The other methods' errors in the energies were 9% in rev-vdW-DF2, 17% in RPBE-D3, 24% in HSE06-D3 and 19% in ωB97M-V. None of those adsorbates was a radical or a reactive fragment, so this case counts as unchecked. In 76 adsorptions of molecules on silicon and, less often, its oxide and nitride, mostly weak ones, the mean differences from our values corrected to CCSD(T) were 8% (0.05 eV) for r²SCAN+rVV10, 10% for rev-vdW-DF2, 12% for ωB97M-V, 15% for RPBE-D3 and 17% for HSE06-D3. In 70 random cases, two searches that were at least as thorough as this one differed by over 0.05 eV in five (by up to 1.2 eV, or about 50%), and in a sixth only one of them found a minimum with the molecule whole. So a lower structure is missed in a few per cent or more. In 25 cases, 1.3 to 2 times the area moved the energy by 0.02 eV on average (1%), and 0.19 at most. In 27 cases on nine crystalline faces, a slab half as thick again moved it by 0.01 eV on average (1%) and 0.08 at most, but on rutile TiO₂(110) the thickness moved it by up to 0.3 eV (12%).", "adsorption_energy_eV": {"r²SCAN+rVV10": -2.79, "rev-vdW-DF2": -3.05, "RPBE-D3": -2.88, "HSE06-D3": -2.95, "ωB97M-V": -3.05}, "agreement": "The 5 functionals agree on the sign. They span 0.26 eV, or 9% of r²SCAN+rVV10's value.", "in_r²SCAN+rVV10": {"geometry": {"about": "A bond here is a distance within 0.4 Å of the sum of two covalent radii, or 0.3 Å with H.", "binding": "Its C is bonded to 1 Al and 1 O of the surface.", "bonds_to_the_surface": {"adsorbate C (which had bonds to 2 H) to surface Al (which had bonds to 3 O)": {"ang": [1.92], "bond_index_ICOBI": [0.72]}, "adsorbate C (which had bonds to 2 H) to surface O (which had bonds to 3 Al)": {"ang": [1.55], "bond_index_ICOBI": [0.84]}}, "height_of_its_lowest_C_over_the_outermost_Al_and_O_ang": 1.5, "its_most_changed_bonds_free_and_adsorbed_ang": {"C–H": [[1.078, 1.088], [1.078, 1.085]]}, "angles_free_and_adsorbed_deg": {"at its bonded C": [[134.1], [112.7]]}, "largest_move_in_the_slab_but_for_H_ang": {"Al": 0.45}, "shortest_distance_to_its_periodic_images_ang": 10.79}, "parts_of_the_energy_eV": {"straining_the_slab": 0.91, "straining_the_adsorbate": 0.19, "joining_the_two_in_those_shapes": -3.89}, "rVV10's_term_within_the_whole_eV": -0.14, "bader_charges_e": {"net_on_the_adsorbate's_atoms": -0.24, "at_its_closest_bonds_before_and_after": {"surface Al (which had bonds to 3 O)": [2.55, 2.52], "adsorbate C (which had bonds to 2 H)": [-0.17, -0.3], "surface O (which had bonds to 3 Al)": [-1.71, -1.45]}}, "dipole_of_the_free_adsorbate_debye": 0.57, "shift_of_the_vacuum_level_on_adsorption_eV": 0.03, "moments_muB": {"free_adsorbate": 2.0, "clean_slab": 0.0, "slab_with_the_adsorbate": 0.0, "of_which_on_the_adsorbate_by_hirshfeld": 0.0}, "vibrations": {"about": "Harmonic and unscaled. The slab is fixed but for atoms bonded to the adsorbate (unless 6.5 or more times as heavy as their partner), so some modes are partly the slab's. The zero-point change is with all of it fixed. The adsorbed list has only modes with over 12% of their kinetic energy on the adsorbate. Modes against the surface are rough, and those under 100 cm⁻¹ aren't listed.", "free_per_cm": [3366, 3133, 1058], "adsorbed_per_cm": [3177, 3086, 1425, 1157, 1148, 832, 710, 674, 547, 534, 514, 336, 294, 270, 224], "change_of_zero_point_energy_on_adsorption_eV": 0.27}, "structure": {"about": "In Å, from the slab's nearest atom, with z along the outward normal.", "cell_ang": [[12.576, 0.0, 0.0], [-6.288, 10.891, 0.0], [0.0, 0.0, 24.0]], "adsorbate": ["C -0.13 0.00 1.55", "H 0.65 0.66 1.93", "H 0.00 -1.03 1.87"], "nearest_atoms_of_the_slab": ["O 0.00 0.00 0.00", "Al -1.66 0.62 0.57", "O -0.92 -2.43 -0.01", "O 1.63 -2.04 -0.02", "O 0.74 2.61 0.00", "O 2.64 0.67 -0.01", "Al 1.15 1.12 -0.91", "Al 0.24 -1.53 -1.20", "O -2.84 -0.47 -0.02", "O -1.84 2.21 -0.01", "Al 2.94 -0.99 0.09", "Al -0.66 -4.09 0.12", "Al 2.04 3.69 0.13", "Al -2.44 -1.99 -0.86"]}}, "orbital_levels_from_the_vacuum_eV": {"about": "A thin slab's edges differ from a thick crystal's, and may be those of either face. An empty level within 1.2 eV of the vacuum is left out.", "r²SCAN+rVV10": {"clean_slab_over_the_whole_zone": {"highest_filled": -6.63, "lowest_empty": -1.29}, "free_adsorbate": {"highest_filled": -6.16, "lowest_empty": -2.29}, "with_the_adsorbate_on_the_mesh": {"highest_filled": -6.01, "lowest_empty": -1.29, "shares_of_those_on_the_adsorbate": [0.52, 0.04]}}, "HSE06": {"clean_slab_over_the_whole_zone": {"highest_filled": -7.37}, "free_adsorbate": {"highest_filled": -6.78, "lowest_empty": -2.32}, "with_the_adsorbate_on_the_mesh": {"highest_filled": -6.64, "shares_of_those_on_the_adsorbate": [0.54]}}}, "runs_below": "They are those on the slab with its adsorbate, and any that ran out of memory. The references' had like inputs, and are left out with their warnings. The first steps were stopped after six on purpose, which the DFT code can call a failure.", "run_times": ["search for poses with the learned potential PET-MAD-S 1.6.0 and D3 (143 atoms): 735 s on 16 vCPUs (Intel Xeon).", "r²SCAN+rVV10 first steps from several poses in the DFT code, 2 runs (143 atoms): 225 to 345 s each on 8 vCPUs (AMD EPYC).", "r²SCAN+rVV10 relaxation (143 atoms): 70 s on 8 vCPUs (AMD EPYC).", "r²SCAN+rVV10 forces at displaced structures, for vibrations, in the DFT code (143 atoms): 566 s on 8 vCPUs (AMD EPYC).", "r²SCAN+rVV10 single point (143 atoms): 204 s on 8 vCPUs (AMD EPYC).", "rev-vdW-DF2 and RPBE single points (143 atoms): 32 s on 8 vCPUs (AMD EPYC).", "HSE06 single point (143 atoms): 15 s on one H200.", "ωB97M-V single point (143 atoms): 17 s on one H200."]}